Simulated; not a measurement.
{"series": "Knocking Hf, kicked with one shared ligand, off bare amorphous HfO₂, along the normal, after a modification (added HBr)", "what_changes": "the coverage, and with it the site", "about": "These values are gathered from the members' own records, and the series may have further members that aren't given here. A pair of members is compared in the methods that have both. The methods disagree on it if two put it in opposite orders, each by more than any stated margin, and it's otherwise too close to tell if one is within that margin. Signs are counted likewise. A percentage is null where the mean size is within the margin. Agreement between methods doesn't show that they're right.", "quantities": [{"quantity": "the least kick that takes it off, in eV", "methods_and_checks": ["Molecular dynamics in r²SCAN in VASP, on few k-points, with each threshold found to within 3%. Where surfaces are compared, each has one site, chosen for its few bonds to the host, and beside a foreign atom if any is. It needn't be the easiest site. A group's atoms all get the same velocity, and the threshold for a recoil of just one of them could be quite different. A sample was searched again in other functionals. Three thresholds in r²SCAN were checked against electron-beam damage. A threshold's largest part is the energy to free an atom, which was checked by 24 elements' cohesive energies, without zero-point or spin–orbit terms. In r²SCAN those are a mean of 0.36 eV (6%) off, and the differences between elements 0.51 eV (25%), of which 94% have the right sign. The three thresholds meet the marks that were set beforehand, and those differences miss theirs, of 20%. Neither check has a surface of this sort, so it's unchecked."], "members": [{"member": "3 in the cell, or 2.5 per nm²: HfBr from atom 63, with 7 bonds to Br, Hf and O", "note": "HfBrO(OH) leaves. Its own record lists doubts.", "r²SCAN": 17.9}, {"member": "6 in the cell, or 5.0 per nm²: HfBr from atom 82, with 6 bonds to Br, Hf and O", "note": "HfBr₂O(OH) leaves. Its own record lists doubts.", "r²SCAN": 20.5}]}, {"quantity": "the frozen removal energy, in eV", "methods_and_checks": ["In VASP, on few k-points. The energy to take the kicked atoms far away with every atom frozen, theirs and the slab's, as single points on the r²SCAN structure. The slab and the free atoms are each neutral, and each the lowest that a few starting spins led to. The other methods start from r²SCAN's electronic states, and only rVV10 has long-range dispersion. Nothing relaxes, so it's more than a desorption energy. It can't be measured."], "members": [{"member": "3 in the cell, or 2.5 per nm²: HfBr from atom 63, with 7 bonds to Br, Hf and O", "note": "Its own record lists doubts.", "r²SCAN": 21.22, "r²SCAN+rVV10": 21.67, "PBEsol": 21.25, "RPBE": 18.67, "HSE06": 21.18}, {"member": "6 in the cell, or 5.0 per nm²: HfBr from atom 82, with 6 bonds to Br, Hf and O", "note": "Its own record lists doubts.", "r²SCAN": 20.09, "r²SCAN+rVV10": 20.54, "PBEsol": 19.86, "RPBE": 17.43, "HSE06": 20.16}], "agreement": {"margin": 0.1, "all methods": {"on_each_member's_sign": {"agree": 2, "disagree": 0}, "on_each_pair's_order": {"agree": 1, "disagree": 0}}, "r²SCAN+rVV10 against r²SCAN": {"on_each_member's_sign": {"agree": 2, "disagree": 0}, "on_each_pair's_order": {"agree": 1, "disagree": 0}, "mean_difference": 0.45, "mean_absolute_difference_as_percent_of_the_mean_size": 2.2, "mean_absolute_difference_in_changes_between_members_as_percent_of_their_mean_size": 0.0}, "PBEsol against r²SCAN": {"on_each_member's_sign": {"agree": 2, "disagree": 0}, "on_each_pair's_order": {"agree": 1, "disagree": 0}, "mean_difference": -0.1, "mean_absolute_difference_as_percent_of_the_mean_size": 0.6, "mean_absolute_difference_in_changes_between_members_as_percent_of_their_mean_size": 23.0}, "RPBE against r²SCAN": {"on_each_member's_sign": {"agree": 2, "disagree": 0}, "on_each_pair's_order": {"agree": 1, "disagree": 0}, "mean_difference": -2.6, "mean_absolute_difference_as_percent_of_the_mean_size": 12.6, "mean_absolute_difference_in_changes_between_members_as_percent_of_their_mean_size": 9.7}, "HSE06 against r²SCAN": {"on_each_member's_sign": {"agree": 2, "disagree": 0}, "on_each_pair's_order": {"agree": 1, "disagree": 0}, "mean_difference": 0.015, "mean_absolute_difference_as_percent_of_the_mean_size": 0.3, "mean_absolute_difference_in_changes_between_members_as_percent_of_their_mean_size": 9.7}}}]}